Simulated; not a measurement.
{"material": "amorphous SiO₂", "defect": "Al in place of Si", "method": "These results are calculated by density functional theory, in the hybrid HSE06 unless a key names another functional. The film is modelled by 6 periodic cells, with no surface, which were chosen from 12 for a low energy, a wide gap and few dangling bonds. First the learned potential PET-MAD-S 1.6 quenched them from the melt at about 80 K/ps, with springs to keep hot anions from pairing. r²SCAN then aged each by keeping whichever of over 100 local disturbances lowered it, and r²SCAN+rVV10 relaxed it to zero stress. Plain r²SCAN then relaxed its atoms once more. Each site is a random Si atom of a cell. The film only relaxes about the defect, and isn't melted or annealed with it, so an impurity that was there during growth may be bonded otherwise. Our plane-wave PAW DFT code relaxed each charge at fixed volume and spin, first in r²SCAN (500 eV) from distorted starts and from the neighbouring charges' structures, and then in HSE06 (450 eV) from the best of those, at the k-point (¼, ¼, ¼), with Γ too for the band edges. Spin–orbit coupling and zero-point motion are left out. Charged cells have Kumagai and Oba's correction, and vertical levels that of Gake et al., both in our own code, with the film's dielectric constants from perturbation theory in r²SCAN, at Γ in one to three of its cells.", "known_error": "In our tests, mostly on vacancies, H and main-group guests in oxides and nitrides, a site's thermodynamic level in HSE06 moved by 0.05 eV in VASP at the same structures (root mean square), by 0.2 in a cell four times as large, and by 0.2 with 60% more starts, which moved a mean of six sites by 0.1. Most hardly moved, and a few by 1 eV or more. Those starts moved HSE06's vertical levels by 0.4 eV, and formation energies in both HSE06 and r²SCAN by 0.2, apart from two sites in Si₃N₄. Where we compared them, HSE06's gaps of such cells lay from about 1.5 eV under measured ones (SiO₂ and AlN) to about 1 over (Nb₂O₅), so whether a level near an edge is in a real film's gap isn't settled.", "check_against_measurements": "In HSE06, eleven vertical levels in amorphous oxides were 0.9 eV from measured absorption, photoemission and detrapping energies (root mean square), which misses our bar of 0.6, though an absorption also has the attraction that these leave out. The error in a change was 1.2 eV, against 2.1 for predicting none. HSE06's thermodynamic levels in two silicate glasses failed against redox potentials in melts: under 80% of pairs were in order, and changes were worse than predicting none. A melt compensates each charge and these cells don't, and the errors follow the defect's charge, by about 1 eV for each unit.", "warnings": ["Some of these results are doubtful; see the notes after them."], "definitions": "A level is the Fermi level at which two relaxed charges are equal in energy, whatever barrier lies between them. A vertical level keeps the atoms of its first charge, and has no attraction between electron and hole. Each method's edges are its own highest filled and lowest empty levels of the same cell with nothing added. They can be tail states, and they and the film's own traps can lie on the miscoordinated atoms that a fast quench leaves. U is the level at which a charge gains an electron less that at which it loses one. It is given only at sites where every carrier is on or beside the defect, and the spin on the Al changes in both steps with no bond between anions made or broken, so its mean needn't be the difference of the mean levels. A carrier counts as spread if under about half of it lies in a sphere of 15 atoms' volume. So small a cell can't hold a shallow, hydrogen-like state. A state with no unpaired electron is spin-restricted. Each method has its own state of each charge, which is the lowest that it found, except that one with a spread carrier has to be 0.7 eV lower to count, and one with a carrier trapped elsewhere 0.5 eV. Charges that weren't tried can be lower, as the film itself can trap further carriers. A bond is any contact within 0.45 Å of the covalent radii's sum that no third atom bridges at over 80°. Formation energies have the Fermi level at the method's own valence edge, and exchange atoms with fcc Al and Si. They leave out what the glass itself gained, where undoing the defect shows a gain. If the Al held all the change, its formal valence would be the charge plus 4. An atom's spin or share is that in its Voronoi cell.", "charges_tried": ["0", "−1"], "site": "4 of 6", "place_angstrom": [6.13, 6.09, 8.27], "bonds_of_the_Si_that_was_there_in_r2scan": "O at 1.60, O at 1.63, O at 1.63, O at 1.65 Å", "the_host_cells_atoms_by_number_of_bonds_in_r2scan": {"O": {"2": 72}, "Si": {"4": 36}}, "structure_before_relaxing_made_from_the_r2scan_host": {"lattice_angstrom": [[11.41, 0.223, 0.147], [0.223, 12.046, -0.093], [0.147, -0.094, 12.041]], "positions_angstrom": {"O1": [6.45, 6.72, 9.76], "O2": [2.23, 5.91, 9.3], "O3": [4.02, 2.93, 5.45], "O4": [10.4, 8.56, 7.47], "O5": [5.74, 7.65, 3.22], "O6": [7.11, 5.96, 4.76], "O7": [0.32, 7.21, 5.34], "O8": [8.82, 6.35, 10.98], "O9": [1.37, 2.46, 5.57], "O10": [2.19, 7.84, 0.59], "O11": [10.82, 7.59, 9.81], "O12": [8.54, 3.82, 3.38], "O13": [9.56, 9.75, 0.67], "O14": [0.62, 6.13, 2.06], "O15": [2.11, 3.49, 10.1], "O16": [2.99, 0.72, 0.73], "O17": [9.32, 1.79, 11.4], "O18": [7.53, 3.39, 10.34], "O19": [2.1, 5.39, -0.1], "O20": [8.38, 8.29, 9.2], "O21": [4.98, 0.57, 4.84], "O22": [0.73, 9.84, 1.33], "O23": [10.17, 10.09, 9.67], "O24": [11.16, 5.97, 7.54], "O25": [3.62, 11.52, 2.97], "O26": [10.0, 3.88, 6.52], "O27": [7.49, 8.54, 4.92], "O28": [10.43, 8.42, 2.69], "O29": [8.2, 3.86, 0.78], "O30": [3.13, 5.92, 2.19], "O31": [2.86, -0.24, 10.22], "O32": [2.95, 11.1, 7.57], "O33": [11.42, 5.29, 10.76], "O34": [10.65, 7.32, 0.34], "O35": [8.27, 2.16, 5.46], "O36": [7.47, 8.48, 11.68], "O37": [3.11, 10.21, 0.08], "O38": [9.35, 5.94, 2.15], "O39": [6.85, 1.59, 12.06], "O40": [8.44, 2.44, 8.03], "O41": [0.8, 11.22, 8.96], "O42": [5.89, 10.27, 3.75], "O43": [2.76, 7.3, 4.4], "O44": [5.35, 11.64, 11.32], "O45": [9.19, 6.81, 5.99], "O46": [11.1, 11.71, 11.49], "O47": [2.26, 4.69, 4.49], "O48": [6.73, 4.58, 8.16], "O49": [2.59, 4.38, 7.09], "O50": [1.54, 11.88, 5.49], "O51": [7.61, 9.15, 2.22], "O52": [5.39, 0.44, 1.81], "O53": [3.8, 2.08, 2.99], "O54": [6.28, 2.6, 3.87], "O55": [11.81, 1.99, 10.95], "O56": [10.29, 11.2, 2.79], "O57": [11.46, 3.49, 8.66], "O58": [3.84, 10.42, 5.31], "O59": [6.74, 5.4, 2.25], "O60": [1.11, 9.35, 10.81], "O61": [11.14, 1.33, 4.03], "O62": [2.44, 7.03, 6.97], "O63": [10.72, 1.42, 1.46], "O64": [1.68, 9.3, 5.96], "O65": [4.7, 5.42, 4.09], "O66": [1.8, 1.4, 8.53], "O67": [9.22, 4.8, 8.84], "O68": [4.54, 5.96, 8.07], "O69": [8.6, 1.27, 3.06], "O70": [7.46, 11.13, 0.4], "O71": [6.77, 7.05, 7.12], "O72": [10.57, 1.37, 6.57], "Si73": [7.89, 2.45, 3.93], "Si74": [8.23, 4.77, 2.11], "Si75": [3.82, 0.72, 2.11], "Si76": [6.12, 0.23, 0.39], "Si77": [1.97, 6.35, 1.17], "Si78": [8.0, 2.65, 11.69], "Si79": [2.95, 5.78, 7.85], "Si80": [3.76, 11.54, 11.54], "Si81": [0.41, 1.15, 5.37], "Si82": [2.25, 11.88, 8.77], "Si83": [7.95, 3.77, 8.85], "Si84": [1.83, 7.72, 5.65], "Si85": [2.46, 10.69, 6.08], "Si86": [10.61, 7.2, 6.61], "Si87": [1.05, 2.46, 9.49], "Si88": [10.56, 6.99, 1.92], "Si89": [4.66, 11.19, 4.19], "Si90": [10.52, 4.55, 7.9], "Si91": [2.54, 3.59, 5.66], "Si92": [7.95, 9.63, 0.71], "Si93": [9.93, 8.66, 9.0], "Si94": [10.43, 6.55, 10.97], "Si95": [10.15, 0.79, 2.86], "Si96": [11.5, 10.68, 10.33], "Si97": [10.6, 9.87, 1.92], "Si98": [6.05, 6.09, 3.54], "Si99": [10.74, 1.23, 11.89], "Si100": [1.75, 9.32, 0.18], "Si101": [3.17, 5.84, 3.8], "Si102": [6.7, 8.92, 3.54], "Si103": [7.73, 7.46, 10.43], "Si104": [1.66, 4.98, 10.49], "Si105": [4.8, 2.09, 4.31], "Si106": [9.32, 2.41, 6.65], "Si107": [7.63, 7.13, 5.74], "Al108": [6.13, 6.09, 8.27]}}, "gap_in_hse06_ev": 7.47, "gap_in_r2scan_ev": 6.37, "levels": [{"charges": "0/−1", "above_valence_edge_in_hse06_ev": 1.5, "below_conduction_edge_in_hse06_ev": 5.97, "above_valence_edge_in_r2scan_ev": 0.92, "notes_on_hse06": ["Here the spin changes on the atoms beside the Al, and hardly on the Al itself."]}], "vertical_levels": [{"from_charge": "0", "to_charge": "−1", "above_valence_edge_in_hse06_ev": 3.01, "below_conduction_edge_in_hse06_ev": 4.46}, {"from_charge": "−1", "to_charge": "0", "above_valence_edge_in_hse06_ev": 0.64, "below_conduction_edge_in_hse06_ev": 6.83}], "states_in_hse06": [{"charge": "0", "unpaired_electrons": 1, "carriers": "on or beside the defect", "lowest_of_the_charges_tried_at_fermi_levels": "below 1.50 eV", "formation_energy_in_r2scan_ev": 2.44, "bonds_of_the_added_Al": "O at 1.69, O at 1.72, O at 1.73, O at 1.89 Å", "atoms_with_most_spin": [{"atom": "O48", "spin": 0.76, "from_the_added_atom_angstrom": 1.9, "bonds": "Si at 1.68, Al at 1.89 Å"}, {"atom": "O67", "spin": 0.12, "from_the_added_atom_angstrom": 3.4, "bonds": "Si at 1.61, Si at 1.65 Å"}], "other_minima": [{"uncorrected_energy_over_this_in_hse06_ev": 0.11, "unpaired_electrons": 1}], "unpaired_electrons_tried_in_either_method": [1], "starts": {"HSE06": 3, "r²SCAN": 9}, "largest_force_ev_per_angstrom": 0.036, "relaxed_positions_of_atoms_that_moved_over_0.15_angstrom": {"O1": [6.41, 6.75, 9.94], "O48": [6.84, 4.53, 8.07], "O68": [4.48, 5.73, 8.05], "Si83": [8.01, 3.63, 8.86], "Al108": [6.07, 6.24, 8.32]}}, {"charge": "−1", "unpaired_electrons": 0, "lowest_of_the_charges_tried_at_fermi_levels": "above 1.50 eV", "formation_energy_in_r2scan_ev": 3.36, "correction_included_in_hse06_ev": 0.45, "bonds_of_the_added_Al": "O at 1.71, O at 1.75, O at 1.76, O at 1.77 Å", "unpaired_electrons_tried_in_either_method": [0], "starts": {"HSE06": 1, "r²SCAN": 6}, "largest_force_ev_per_angstrom": 0.02}], "notes_on_the_results": {"warnings": ["HSE06 often shares a hole between two O in silica, as at five of our six sites of Al there, where spin resonance finds it on one."]}}